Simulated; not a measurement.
{"formula": "CdS", "space_group": "P6_3mc", "property": "the elastic constants, and the bulk, shear and Young's moduli", "method": {"name": "small strains, starting from the crystal as relaxed in MS2", "program": "VASP 6.6.1", "run_in": "MS2", "as_run": ["VASP strained the relaxed crystal, in MS2."], "in_general": "The cell is strained slightly along each independent direction, its atoms are relaxed, and the elastic constants are read from the stresses, in the ground state's own method and magnetic order. The moduli are Hill's means for a dense polycrystal at 0 K. They say how a perfect crystal gives at first, and nothing of when it yields or breaks. Our DFT code, VASP or ABINIT gives the forces and stresses, and our own scripts fit the constants to them. Outside our DFT code they also relax the atoms, and they correct VASP's stress for its cutoff."}, "notes": ["VASP strained the relaxed crystal, in MS2."], "values": {"bulk_modulus_in_GPa": 60, "shear_modulus_in_GPa": 16, "Young's_modulus_in_GPa": 45}, "structure": {"cell": {"a": 4.157, "c": 6.749}, "sites": [["Cd", "2b", "1/3", "2/3", 0], ["S", "2b", "1/3", "2/3", 0.377]], "relaxed_in": "MS2", "starting_structure": "a measured one from the Crystallography Open Database"}, "notes_on_the_results": {"notes": ["Elastic constants in GPa (atoms relaxed under strains of about 1%, x along a and y in the plane of a and b): C₁₁ = 83.5, C₁₂ = 51.6, C₁₃ = 45.0, C₃₃ = 90.4, C₄₄ = 14.4.", "A polycrystal, by Hill's mean: bulk modulus 60.1 GPa, shear modulus 16.5 GPa, Young's modulus 45.2 GPa, Poisson's ratio 0.37."]}, "run_times": {"this_calculation": ["The learned potential PET-OMat, finite-difference Hessian to precondition DFT's relaxation, 5 runs (4 atoms): 9 to 10 s each on 4 vCPUs (AMD EPYC), summing to 48 s.", "VASP, MS2 relaxation in a fixed cell for the elastic constants, 3 runs (4 atoms, 245 k-points): from 5.3 min (2 steps) to 7.5 min (3 steps) on 4 vCPUs (AMD EPYC), summing to 18 min.", "VASP, MS2 relaxation in a fixed cell for the elastic constants, 2 runs (4 atoms, 245 k-points, 3 steps): 1.7 to 2.1 min each on 16 vCPUs.", "Together these used 2.3 vCPU-hours."]}}